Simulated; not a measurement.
{"formula": "InGaCl4", "space_group": "Pnma", "property": "phonon spectrum", "method": {"name": "harmonic phonons by finite displacements in r²SCAN+rVV10", "program": "Our DFT code for the forces and phonopy 4.13 for the interpolation, with our own scripts for the force constants and sums", "known_error": "In our tests of r²SCAN, 11 of 136 crystals with a measured structure had an imaginary mode, and in 7 crystals whose lowest mode was at 20i to 73i cm⁻¹, VASP's lay within 9 cm⁻¹ of it."}, "notes": ["The force constants are from frozen waves at 8 distinct wavevectors, on a superlattice that is at least 13 Å across.", "The LO–TO splitting is from Born charges and ε∞ found by perturbation theory in our DFT code with r²SCAN.", "The optical frequencies at Γ are without the shift of the longitudinal modes.", "The zone's boundary is listed only where a wave doubles the cell.", "The dispersion's lines are in the reciprocal axes of the conventional cell, and run from Γ up to the wave that doubles the primitive cell. A point with * is interpolated, which is least sure for the lowest branches, and can make a real mode imaginary. At ζ = 0 the longitudinal modes have their shift for that direction. A mode with * that lies below the lowest calculated one may be the interpolation's own error.", "A negative frequency is an imaginary one.", "Wavevectors q are in the reciprocal axes of the conventional cell.", "The remaining notes are on the crystal's structure and ground state.", "The gap of a halide in r²SCAN+rVV10 is typically 25 to 35% too narrow, by our tests."], "caution": "Some of these results are doubtful; see the notes after them.", "structure": {"cell": {"a": 10.502, "b": 6.974, "c": 9.312}, "sites": [["In", "4c", 0.2034, 0.25, 0.2271], ["Ga", "4c", 0.066, 0.25, 0.6861], ["Cl", "4c", 0.2443, 0.25, 0.5659], ["Cl", "4c", 0.3984, 0.25, 0.9509], ["Cl", "8d", 0.0653, 0.5015, 0.826]], "relaxed_in": "r²SCAN+rVV10", "starting_structure": "a calculated one from the Materials Cloud three-dimensional crystals database, as copied in the data set Massive Atomic Diversity"}, "values": {"has_imaginary_modes": true, "most_imaginary_frequency_cm-1": -17, "most_imaginary_at": "q = (1/2, 0, 1/2)", "highest_frequency_cm-1": 396, "optical_frequencies_at_gamma_cm-1": [-13, -12, -10, -3, 18, 23, 26, 33, 33, 38, 38, 42, 45, 45, 51, 51, 52, 53, 55, 55, 59, 60, 63, 66, 66, 66, 69, 72, 74, 74, 80, 84, 91, 114, 115, 115, 119, 119, 124, 126, 127, 128, 133, 142, 147, 148, 149, 151, 156, 156, 156, 168, 175, 342, 344, 347, 348, 357, 359, 364, 364, 366, 366, 375, 378, 379, 379, 382, 390], "highest_longitudinal_frequency_at_gamma_cm-1": 396, "frequencies_at_zone_boundary_cm-1": {"q = (1/2, 0, 1/2)": [-17, -17, 3, 3, 23, 23, 27, 27, 31, 31, 36, 36, 37, 37, 41, 41, 47, 47, 52, 52, 55, 55, 57, 57, 61, 61, 65, 65, 67, 67, 79, 79, 79, 79, 85, 85, 112, 112, 120, 120, 120, 120, 120, 120, 138, 138, 140, 140, 153, 153, 154, 154, 165, 165, 172, 172, 344, 344, 347, 347, 358, 358, 365, 365, 371, 371, 371, 371, 378, 378, 394, 394], "q = (1/2, 0, 0)": [-14, -14, 12, 12, 16, 16, 21, 21, 22, 22, 38, 38, 42, 42, 42, 42, 47, 47, 50, 50, 52, 52, 58, 58, 61, 61, 67, 67, 71, 71, 75, 75, 83, 83, 89, 89, 116, 116, 120, 120, 120, 120, 123, 123, 131, 131, 145, 145, 150, 150, 154, 154, 162, 162, 175, 175, 343, 343, 348, 348, 358, 358, 365, 365, 366, 366, 378, 378, 379, 379, 394, 394], "q = (0, 0, 1/2)": [-14, -14, -8, -8, 16, 16, 27, 27, 28, 28, 31, 31, 40, 40, 42, 42, 49, 49, 50, 50, 57, 57, 59, 59, 61, 61, 63, 63, 68, 68, 70, 70, 78, 78, 90, 90, 111, 111, 115, 115, 126, 126, 126, 126, 137, 137, 140, 140, 150, 150, 154, 154, 159, 159, 173, 173, 344, 344, 347, 347, 358, 358, 365, 365, 370, 370, 376, 376, 382, 382, 388, 388], "q = (0, 1/2, 1/2)": [5, 5, 10, 10, 22, 22, 28, 28, 36, 36, 38, 38, 43, 43, 45, 45, 49, 49, 49, 49, 52, 52, 56, 56, 69, 69, 69, 69, 73, 73, 77, 77, 88, 88, 88, 88, 114, 114, 115, 115, 115, 115, 133, 133, 141, 141, 143, 143, 151, 151, 152, 152, 156, 156, 158, 158, 343, 343, 343, 343, 364, 364, 365, 365, 366, 366, 379, 379, 381, 381, 391, 391], "q = (0, 1/2, 0)": [10, 10, 10, 10, 25, 25, 26, 26, 29, 29, 41, 41, 42, 42, 47, 47, 47, 47, 51, 51, 53, 53, 54, 54, 63, 63, 68, 68, 78, 78, 80, 80, 84, 84, 90, 90, 112, 112, 116, 116, 117, 117, 135, 135, 142, 142, 144, 144, 148, 148, 150, 150, 157, 157, 158, 158, 343, 343, 343, 343, 363, 363, 364, 364, 373, 373, 374, 374, 385, 385, 387, 387], "q = (1/2, 1/2, 0)": [13, 13, 13, 13, 28, 28, 28, 28, 37, 37, 37, 37, 40, 40, 40, 40, 50, 50, 50, 50, 55, 55, 55, 55, 64, 64, 64, 64, 80, 80, 80, 80, 87, 87, 87, 87, 115, 115, 115, 115, 126, 126, 126, 126, 142, 142, 142, 142, 150, 150, 150, 150, 158, 158, 158, 158, 343, 343, 343, 343, 365, 365, 365, 365, 372, 372, 372, 372, 386, 386, 386, 386], "q = (1/2, 1/2, 1/2)": [16, 16, 16, 16, 27, 27, 27, 27, 37, 37, 37, 37, 42, 42, 42, 42, 46, 46, 46, 46, 55, 55, 55, 55, 65, 65, 65, 65, 78, 78, 78, 78, 88, 88, 88, 88, 115, 115, 115, 115, 126, 126, 126, 126, 142, 142, 142, 142, 149, 149, 149, 149, 159, 159, 159, 159, 343, 343, 343, 343, 364, 364, 364, 364, 372, 372, 372, 372, 386, 386, 386, 386]}, "dispersion_cm-1": {"(ζ, 0, 0)": {"ζ = 0": [-13, -12, -10, -3, 0, 0, 0, 19, 23, 26, 33, 33, 38, 38, 45, 45, 49, 51, 51, 52, 53, 55, 59, 60, 62, 63, 66, 66, 69, 72, 74, 74, 80, 84, 87, 91, 114, 115, 115, 119, 119, 124, 127, 127, 128, 133, 142, 147, 148, 149, 151, 156, 156, 168, 175, 175, 342, 344, 347, 348, 357, 359, 363, 364, 366, 366, 378, 379, 379, 382, 390, 396], "ζ = 1/4*": [-14, -14, 4, 9, 9, 12, 18, 21, 23, 24, 32, 36, 36, 39, 46, 46, 48, 50, 50, 52, 54, 54, 55, 60, 60, 65, 65, 67, 68, 73, 73, 78, 79, 84, 88, 91, 115, 116, 117, 118, 120, 123, 124, 126, 128, 133, 143, 146, 149, 151, 151, 155, 157, 166, 175, 175, 343, 343, 347, 348, 358, 359, 364, 365, 366, 366, 378, 379, 379, 380, 391, 395], "ζ = 5/12*": [-15, -14, 12, 12, 14, 17, 18, 21, 22, 25, 35, 38, 40, 41, 44, 46, 46, 49, 49, 51, 51, 52, 57, 59, 60, 62, 66, 67, 70, 71, 74, 76, 81, 83, 88, 89, 116, 117, 118, 118, 121, 121, 122, 124, 130, 132, 144, 145, 150, 150, 153, 154, 160, 164, 175, 175, 343, 343, 347, 348, 358, 358, 364, 365, 366, 366, 378, 378, 379, 379, 393, 394], "ζ = 1/2": [-14, -14, 12, 12, 16, 16, 21, 21, 22, 22, 38, 38, 42, 42, 42, 42, 47, 47, 50, 50, 52, 52, 58, 58, 61, 61, 67, 67, 71, 71, 75, 75, 83, 83, 89, 89, 116, 116, 120, 120, 120, 120, 123, 123, 131, 131, 145, 145, 150, 150, 154, 154, 162, 162, 175, 175, 343, 343, 348, 348, 358, 358, 365, 365, 366, 366, 378, 378, 379, 379, 394, 394]}, "(0, ζ, 0)": {"ζ = 0": [-13, -10, -3, 0, 0, 0, 18, 22, 23, 26, 33, 33, 38, 38, 42, 45, 45, 51, 51, 52, 53, 55, 55, 59, 63, 66, 66, 66, 69, 72, 74, 74, 80, 84, 84, 91, 114, 115, 115, 119, 119, 124, 126, 127, 128, 142, 146, 147, 148, 149, 151, 156, 156, 156, 168, 175, 342, 344, 347, 348, 359, 363, 364, 366, 366, 375, 378, 379, 379, 382, 386, 390], "ζ = 1/8*": [-14, -3, 2, 9, 15, 15, 18, 18, 26, 29, 31, 33, 39, 41, 42, 45, 46, 51, 51, 52, 54, 54, 56, 57, 62, 64, 67, 67, 70, 73, 73, 76, 82, 83, 85, 89, 113, 114, 118, 120, 122, 122, 125, 128, 129, 143, 145, 146, 148, 149, 151, 155, 156, 156, 166, 174, 342, 343, 347, 347, 360, 364, 364, 366, 367, 374, 377, 379, 380, 382, 387, 389], "ζ = 1/4*": [-12, 6, 10, 12, 15, 15, 28, 28, 29, 31, 32, 37, 38, 42, 46, 46, 46, 50, 52, 52, 53, 55, 58, 59, 59, 60, 67, 69, 72, 73, 77, 78, 82, 85, 85, 86, 113, 113, 116, 120, 121, 125, 127, 128, 134, 143, 144, 145, 148, 150, 151, 152, 156, 156, 163, 169, 342, 343, 345, 346, 361, 364, 364, 365, 369, 374, 376, 378, 382, 382, 388, 388], "ζ = 1/2": [10, 10, 10, 10, 25, 25, 26, 26, 29, 29, 41, 41, 42, 42, 47, 47, 47, 47, 51, 51, 53, 53, 54, 54, 63, 63, 68, 68, 78, 78, 80, 80, 84, 84, 90, 90, 112, 112, 116, 116, 117, 117, 135, 135, 142, 142, 144, 144, 148, 148, 150, 150, 157, 157, 158, 158, 343, 343, 343, 343, 363, 363, 364, 364, 373, 373, 374, 374, 385, 385, 387, 387]}, "(0, 0, ζ)": {"ζ = 0": [-13, -12, -10, -3, 0, 0, 0, 18, 23, 33, 33, 34, 38, 38, 42, 45, 45, 51, 51, 53, 55, 55, 57, 60, 63, 66, 66, 66, 69, 69, 72, 74, 74, 80, 84, 91, 114, 115, 119, 119, 121, 124, 126, 127, 128, 133, 142, 147, 148, 149, 156, 156, 156, 160, 168, 175, 342, 344, 347, 348, 357, 359, 363, 366, 366, 375, 378, 379, 379, 382, 383, 393], "ζ = 1/4*": [-18, -10, -8, -7, 8, 17, 22, 22, 24, 31, 32, 33, 34, 41, 43, 43, 47, 48, 50, 51, 57, 57, 57, 61, 62, 63, 65, 67, 67, 68, 72, 72, 77, 79, 85, 92, 113, 114, 115, 118, 124, 124, 127, 128, 131, 135, 141, 144, 149, 150, 153, 156, 158, 159, 169, 175, 343, 345, 346, 348, 358, 359, 364, 366, 367, 373, 377, 377, 379, 383, 385, 391], "ζ = 1/2": [-14, -14, -8, -8, 16, 16, 27, 27, 28, 28, 31, 31, 40, 40, 42, 42, 49, 49, 50, 50, 57, 57, 59, 59, 61, 61, 63, 63, 68, 68, 70, 70, 78, 78, 90, 90, 111, 111, 115, 115, 126, 126, 126, 126, 137, 137, 140, 140, 150, 150, 154, 154, 159, 159, 173, 173, 344, 344, 347, 347, 358, 358, 365, 365, 370, 370, 376, 376, 382, 382, 388, 388]}}, "density_of_states": {"bin_width_cm-1": 20, "percent_of_modes": [6, 10, 16, 11, 5, 6, 7, 12, 3, 0, 0, 0, 0, 0, 0, 0, 0, 6, 11, 5], "percent_imaginary": 1.6}, "mean_frequency_cm-1": null, "zero_point_energy_meV_per_atom": null, "vibrational_entropy_J_per_K_mol_atoms": null, "isochoric_heat_capacity_J_per_K_mol_atoms": null}, "ground_state": {"method": "r²SCAN+rVV10", "program": "our DFT code", "energy_above_hull_meV_per_atom": 0, "magnetic_order": "none"}, "notes_on_the_results": {"notes": ["There are imaginary modes at 4 of the 8 wavevectors that were calculated. The lowest calculated mode is 17i cm⁻¹ at q = (1/2, 0, 1/2). It has 53% of its kinetic energy on In and 47% on Cl. So the crystal would probably distort at 0 K, unless zero-point motion prevents it. Heat can make such a structure stable, which harmonic phonons can't show.", "The sums over the modes don't count as values, since they need every mode to be real. With every imaginary mode, which is 1.6% of all, taken as a real one of the same size, the sums over the zone give a mean frequency of 144 cm⁻¹, a zero-point energy of 26.8 meV per atom, and at 298 K an entropy of 45.6 and a heat capacity of 23.4 J/(K·mol of atoms). The lowest gap in the spectrum runs from 92 to 111 cm⁻¹."]}, "run_times": {"this_property": ["Our DFT code, r²SCAN+rVV10 single point (24 atoms, 16 k-points): 20 s on 4 vCPUs (AMD EPYC).", "Our DFT code, r²SCAN+rVV10 single point, 92 runs: from 8 s (24 atoms, 16 k-points) to 31 s (48 atoms, 8 k-points) on 16 vCPUs, summing to 29 min.", "Our DFT code, r²SCAN DFPT permittivity and Born charges with their ground state (24 atoms, 16 k-points, further k-points of its own for the field's response): 40 s on 16 vCPUs (AMD EPYC).", "phonopy, phonon spectrum and thermal properties from given force constants (24 atoms): 6 s on 4 vCPUs (AMD EPYC).", "phonopy, phonon density of states from given force constants (24 atoms): 3 s on 4 vCPUs (AMD EPYC).", "phonopy, phonon dispersion from given force constants (24 atoms): 3 s on 4 vCPUs (AMD EPYC).", "Together these used 8.0 vCPU-hours."]}}